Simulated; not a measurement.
{"formula": "HfSeS", "space_group": "P3m1", "property": "one free layer's structure and bands, and the energy to peel it off the crystal", "method": {"name": "r²SCAN+rVV10, with HSE06 for the gap that is marked so", "program": "dft", "known_error": "In our tests its exfoliation energies lay within the wide scatter of measurements for three crystals and 35% under the one measurement for a fourth, the gaps of 11 monolayers were on average a fifth narrower than tunnelling spectra give on a substrate (which itself narrows them), and the ionisation energies of three dichalcogenides were within 0.15 eV of the usual values on a substrate, so that with the narrow gaps their affinities came out 0.4 to 0.6 eV too large, while wide-gap BN's ionisation energy was 1.5 eV too small. Those tests were all without HSE06."}, "notes": ["The layer is polar, so its ionisation energies and affinities are for its lower face and then its upper one, by the heights in its structure.", "The layer's other figures leave out spin–orbit coupling.", "The shortest contact between the crystal's layers is Se–S.", "The layer was relaxed with about 14 Å of vacuum between its images, keeping its symmetry, and wasn't tested for distortions or unstable vibrations. Its cell is converged to about 0.3% by its stress, with any steps made between relaxations in fixed cells.", "The space group and the ground state are the bulk crystal's, as are the sizes of the errors in the later notes, though their warnings about the method hold for the layer too.", "The remaining notes are on the crystal's structure and ground state.", "With spin–orbit coupling a gap in r²SCAN+rVV10 is usually too narrow, so it needn't be nearer the real one than the gap without."], "caution": "Some of these results are doubtful; see the notes after them.", "values": {"exfoliation_energy_meV_per_Å2": 18.3, "exfoliation_energy_meV_per_atom": 72, "layer_band_gap_eV": 1.15, "layer_gap_is_direct": false, "layer_least_direct_gap_eV": 1.94, "layer_valence_top_at": "Γ", "layer_conduction_bottom_at": "M", "layer_band_gap_hse06_eV": 1.58, "layer_band_gap_with_spin_orbit_eV": 1.02, "layer_ionisation_energy_eV": [6.09, 6.15], "layer_electron_affinity_eV": [4.94, 5.0], "layer_step_in_vacuum_level_eV": 0.06, "layer_magnetic_order": "none", "layer_thickness_between_outermost_nuclei_Å": 2.99, "layer_strain_when_freed_percent": 0.0, "layer_spacing_in_the_crystal_Å": 6.05, "shortest_contact_between_layers_Å": 3.73}, "structure": {"free_layer": {"layer_group_in_its_standard_setting": "p3m1", "cell": {"a": 3.69, "b": 3.69, "gamma": 120.0}, "columns": ["element", "x", "y", "height_Å"], "atoms": [["Hf", 0.0, 0.0, -0.109], ["Se", 0.6667, 0.3333, 1.495], ["S", 0.3333, 0.6667, -1.495]], "relaxed_in": "r²SCAN+rVV10"}, "bulk_crystal": {"cell": {"a": 3.69, "c": 6.051}, "sites": [["Hf", "1a", 0, 0, 0], ["Se", "1b", "1/3", "2/3", 0.2655], ["S", "1c", "2/3", "1/3", 0.7708]], "relaxed_in": "r²SCAN+rVV10", "starting_structure": "a calculated one from the Materials Project"}}, "ground_state": {"method": "r²SCAN+rVV10", "program": "dft", "energy_above_hull_meV_per_atom": 2, "magnetic_order": "none"}, "notes_on_the_results": {"notes": ["Where the edges lie is less sure than the gap, since other valleys may come close.", "In HSE06, by the DFT code, at the same positions and without spin–orbit coupling or a dipole correction, the layer's gap is 1.58 eV, indirect by 0.91 eV. The crystal's gap in HSE06 is 1.43 eV.", "In the DFT code's r²SCAN+rVV10, with no dipole correction, the layer's gap is 1.02 eV with spin–orbit coupling and 1.15 eV without.", "The remaining notes are on the crystal's structure and ground state.", "At its size, the gap in r²SCAN+rVV10 is typically 20 to 40% too narrow, by our tests, and can be under half the real one."]}, "run_times": {"this_property": ["r²SCAN+rVV10 single point, 8 runs (3 atoms): from 6 s to 10 s (both of those: 180 k-points) on 4 vCPUs (AMD EPYC), summing to 56 s.", "r²SCAN+rVV10 relaxation in a fixed cell, 2 runs (3 atoms, 36 k-points, cell with vacuum): 8 s (3 steps) and 8 s (4 steps) on 4 vCPUs (AMD EPYC).", "r²SCAN+rVV10 single point with band energies, 4 runs (3 atoms, 36 k-points, cell with vacuum): from 8 s (bands at 11 k-points) to 18 s (bands at 38 k-points) on 4 vCPUs (AMD EPYC), summing to 45 s.", "HSE06 single point (3 atoms, 144 k-points): 18 s on 16 vCPUs (AMD EPYC).", "HSE06 single point with band energies (3 atoms, 243 k-points, bands at 2 k-points): 15 s on 16 vCPUs (AMD EPYC).", "r²SCAN+rVV10+SOC single point with band energies (3 atoms, 36 k-points, bands at 10 k-points, cell with vacuum): 13 s on 4 vCPUs (AMD EPYC).", "r²SCAN+rVV10+SOC single point with band energies (3 atoms, 36 k-points, with a search for the band edges over many further k-points, cell with vacuum): 8 s on 16 vCPUs (AMD EPYC).", "Together these used 20 vCPU-minutes."]}}